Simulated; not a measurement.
{"formula": "BaCuSi2P3", "space_group": "P2_1/m", "property": "point defect", "of": {"defect": "Ba vacancy"}, "method": {"name": "r²SCAN supercell at one k-point, searched from several starting structures in PBEsol, corrected for its size, and set against HSE06's band edges", "program": "VASP 6.6.1, with our DFT code for the band edges and the permittivity, and pydefect 0.10.1 for the correction", "known_error": "This sort of defect wasn't checked systematically, but donors' levels deeper than 0.1 eV were 0.4 eV from measured ones on average, and anion vacancies' 0.6 eV; formation energies were 0.5 eV off for Schottky and Frenkel pairs, nearly all in halides, and a like calculation of neutral oxygen vacancies was 0.8 eV off."}, "notes": ["Charges from +2 to −2 were calculated, in a supercell of 56 atoms whose images lie 9.5 Å apart. There, at one mean-value k-point, away from Γ, VASP relaxed eight defect structures with PBEsol, and then, with r²SCAN, the best at each charge that the defect held. A relaxation stops, often at its first step in the second functional, once it is predicted to gain under 4 meV more in the first or 8 meV in the second, and that gain is counted. One that runs out of steps may have up to 50 meV left. The size correction (after Kumagai and Oba) uses a static permittivity of 13.0 to 17.2 by axis.", "Two or more of the vacancy's holes can bond the anions around it in many ways, and the search began from few of those. In our tests on cations' vacancies a wider one lowered some states by over 1 eV, and changed the stable charges of 25 of 38, mostly by adding a positive one low in the gap. So at the charges that hold that many holes the energy may be too high, and a stable charge or a level may be missing or wrong. Whether a charge more positive than −1 is stable isn't known, since that turns on an energy that this method can't give."], "caution": "Some of these results are doubtful; see the notes after them.", "values": {"host_band_gap_eV": 1.14, "stable_charges": [-1, -2], "further_charges_may_be_stable": true, "transition_levels": [{"charges": "-1/-2", "above_valence_band_eV": null, "below_conduction_band_eV": null}], "formation_energy_with_fermi_level_at_valence_band_top_eV": {"-1": null, "-2": 3.14}, "formation_energy_with_fermi_level_in_mid_gap_eV": 2.0, "growth_for_these_energies": {"favours_the_defect": "most", "chemical_potentials_from_elements_at_0_K_eV": {"Ba": -2.5}, "in_equilibrium_with": ["the phases into which the crystal would decompose, in its place", "solid Cu₄Si from our own calculations", "solid BaSiP₂ from Alexandria", "solid BaSi₂P₂ (structure by analogy)", "solid CuSi₂P₃ from Alexandria"]}}, "structure": {"cell": {"a": 4.56, "b": 10.198, "c": 6.97, "beta": 109.24}, "sites": [["Ba", "2e", 0.2207, 0.25, 0.0088], ["Cu", "2e", 0.4138, 0.25, 0.5973], ["Si", "4f", 0.231, 0.559, 0.5274], ["P", "2e", 0.9147, 0.25, 0.3685], ["P", "4f", 0.3785, 0.5539, 0.2467]], "relaxed_in": "r²SCAN", "starting_structure": "a calculated one from the Open Quantum Materials Database"}, "ground_state": {"method": "r²SCAN", "program": "our DFT code", "energy_above_hull_meV_per_atom": 8, "magnetic_order": "none"}, "notes_on_the_results": {"notes": ["Aligned by the mean electrostatic potential, HSE06's valence-band top lies 0.28 eV below r²SCAN's, and its conduction-band bottom 0.07 eV above r²SCAN's, whose gap is 0.78 eV with the supercell's settings. Unless it is said below, a deep level stays put while those edges move, so its depth changes by that edge's shift.", "The level (−1/−2) isn't settled: at a charge of −1, its hole might trap itself in so polar a crystal, and no distortion that would trap it was calculated. It isn't known whether the defect can turn positive.", "At a charge of −2, its 8 nearest P (at first 3.25 to 3.56 Å away) move about 0.05 Å outwards, its 3 nearest Cu (at first 3.27 to 3.90 Å away) move by up to 0.1 Å outwards and 0.2 Å inwards, and its 2 nearest Si (at first 3.89 Å away) move by under 0.05 Å on average.", "These energies put the crystal 8 meV per atom above its competing phases of other formulas, which is within the functional's error, so it is taken as level with them, which narrows the chemical potentials' range or fixes them.", "These further numbers aren't settled. With a calculated band mass of 0.57 free-electron masses, a hydrogen-like model would bind the hole at a charge of −1 by roughly 0.13 eV.", "These numbers aren't settled, and are only for information. With the Fermi level at the valence-band top, the formation energy came out at 2.97 eV or less at a charge of 0 and 3.01 eV or less at −1. A bound isn't a run's energy, but that of the next charge with a weakly bound carrier added.", "The remaining notes are on the crystal's structure and ground state.", "At its size, the gap in r²SCAN is typically 20 to 40% too narrow, by our tests, and can be under half the real one."]}, "run_times": {"this_property": ["Our DFT code, r²SCAN single point (14 atoms, 40 k-points): 11 s on 4 vCPUs (AMD EPYC).", "Our DFT code, HSE06 single point with band energies (14 atoms, 48 k-points, bands at 2 k-points): 2.7 min on 16 vCPUs (AMD EPYC).", "Our DFT code, r²SCAN single point with band energies (14 atoms, 81 k-points, bands at 4 k-points): 10 s on 4 vCPUs (AMD EPYC).", "Our DFT code, r²SCAN DFPT Γ-point phonons, permittivity and Born charges with their ground state (14 atoms, 90 k-points, further k-points of its own for the field's response): 2.5 min on 16 vCPUs (AMD EPYC).", "pydefect, finite-size charge corrections, 7 runs: 2 to 3 s each on 4 vCPUs (AMD EPYC), summing to 16 s.", "Its runs, timed or not, include those on the perfect crystal, and any on an element, but not those behind its hull of competing phases."]}}